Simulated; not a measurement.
{"property": "adsorption energy", "adsorbate": "C4F6", "adsorbate_name": "hexafluorobutadiene", "adsorbate_formula": "C4F6", "surface": "bare MgO(100)", "series": ["Adsorption of the fluorocarbons on bare MgO(100), changing the carbon frame", "Adsorption of C4F6 on bare oxides, changing the oxide"], "definition": "The energy of the slab with one adsorbate, less those of the relaxed clean slab and the free adsorbate, so that a negative one means binding. It has no zero-point, thermal or spin–orbit term.", "method": "Plane-wave PAW DFT, with a dipole correction and Gaussian smearing of 0.01 eV, extrapolated to none. r²SCAN+rVV10 relaxed the slabs at a cutoff of 570 eV with the Γ point. rev-vdW-DF2, RPBE-D3, HSE06-D3 and ωB97M-V are self-consistent single points on those structures, at 510 eV (570 for ωB97M-V). D3 is the dftd3 library's, with zero damping for RPBE and Becke–Johnson damping for HSE06. The free adsorbate is in a box, at Γ, relaxed from a conformer that the learned potential OrbMol chose. The DFT code's cutoffs are the middle of a smooth edge, and its single points have its search for lower electronic states. The slab's runs have no spin, and that with the adsorbate was tested for a magnetic state.", "slab": "The slab was cut from the bulk crystal, with 3 planes, of which the lowest is held. Its back is bare and relaxed. Its cell has 48 Mg and 48 O, and one adsorbate on one side, which is 0.71 per nm².", "search": "The learned potential PET-MAD with D3 and another learned potential proposed poses from 240 starts and 64 further moves. DFT took a few steps in 13 trials, and went on to relax 6. The search was for the whole molecule, and didn't look for its reactions, whose products may lie much lower. Starts were put in contact, so a barrier may lie between the gas and a structure here.", "known_errors": "Against 25 measured energies of small molecules on bare MgO, TiO₂ and ZnO, r²SCAN+rVV10 passed our check. It missed them by 0.12 eV on average (20% of their mean), always binding too strongly, and changes between like cases by 0.08 eV (23%). The other methods' errors in the energies were 9% in rev-vdW-DF2, 17% in RPBE-D3, 24% in HSE06-D3 and 19% in ωB97M-V. None of those adsorbates had F, so this case counts as unchecked. In 76 adsorptions of molecules on silicon and, less often, its oxide and nitride, mostly weak ones, the mean differences from our values corrected to CCSD(T) were 8% (0.05 eV) for r²SCAN+rVV10, 10% for rev-vdW-DF2, 12% for ωB97M-V, 15% for RPBE-D3 and 17% for HSE06-D3. In 70 random cases, two searches that were at least as thorough as this one differed by over 0.05 eV in five (by up to 1.2 eV, or about 50%), and in a sixth only one of them found a minimum with the molecule whole. So a lower structure is missed in a few per cent or more. In 25 cases, 1.3 to 2 times the area moved the energy by 0.02 eV on average (1%), and 0.19 at most. In 27 cases on nine crystalline faces, a slab half as thick again moved it by 0.01 eV on average (1%) and 0.08 at most, but on rutile TiO₂(110) the thickness moved it by up to 0.3 eV (12%).", "adsorption_energy_eV": {"r²SCAN+rVV10": -1.16, "rev-vdW-DF2": -0.77, "RPBE-D3": -0.53, "HSE06-D3": -1.08, "ωB97M-V": -1.14}, "agreement": "The 5 functionals agree on the sign. They span 0.63 eV, or 54% of r²SCAN+rVV10's value.", "lower_product_from_another_start": {"about": "So in r²SCAN+rVV10 the whole adsorbate is at best metastable. The barrier to this wasn't calculated and may be high, and other products may lie lower.", "binding": "It is split into C4F5 (bonded to the surface's Mg and O) and F (bonded to the surface's Mg). Within the adsorbate 1 C–F bond opened. Within the slab 4 Mg–O bonds opened.", "energy_from_the_same_zero_eV": {"r²SCAN+rVV10": -2.98, "rev-vdW-DF2": -2.64, "RPBE-D3": -2.61, "HSE06-D3": -2.85, "ωB97M-V": -2.83}}, "log10_of_the_desorption_rate_per_s": {"about": "Only an estimate, which takes the binding energy for the barrier. Its prefactor of 1e16 per second is assumed, and could be off by two or three powers of ten. Each 0.1 eV of error in the energy is about another, and r²SCAN+rVV10 mostly binds too strongly, so the true rate is probably higher, and may lie outside the range. A reaction may come first.", "150 °C": {"r²SCAN+rVV10": 2, "range_over_the_functionals": [2, 10]}, "300 °C": {"r²SCAN+rVV10": 6, "range_over_the_functionals": [6, 11]}}, "in_r²SCAN+rVV10": {"geometry": {"about": "A bond here is a distance within 0.4 Å of the sum of two covalent radii, or 0.3 Å with H.", "binding": "1 of its C is bonded to 1 O of the surface; 3 of its F are each bonded to 1 Mg of the surface; 1 of its C is bonded to 1 Mg of the surface.", "bonds_to_the_surface": {"adsorbate C (which had bonds to 1 C and 2 F) to surface O (which had bonds to 5 Mg)": {"ang": [1.35], "bond_index_ICOBI": [1.1]}, "adsorbate F (which had bonds to 1 C) to surface Mg (which had bonds to 5 O)": {"ang": [2.08, 2.1, 2.22], "bond_index_ICOBI": [0.09, 0.07, 0.07]}, "adsorbate C (which had bonds to 2 C and 1 F) to surface Mg (which had bonds to 5 O)": {"ang": [2.45], "bond_index_ICOBI": [0.14]}}, "height_of_its_lowest_C_over_the_outermost_Mg_and_O_ang": 1.64, "its_most_changed_bonds_free_and_adsorbed_ang": {"C–F": [[1.349, 1.517], [1.308, 1.439], [1.312, 1.41], [1.349, 1.37]], "C–C": [[1.333, 1.464], [1.437, 1.427], [1.333, 1.335]]}, "largest_move_in_the_slab_but_for_H_ang": {"O": 0.32}, "shortest_distance_to_its_periodic_images_ang": 8.4}, "parts_of_the_energy_eV": {"straining_the_slab": 1.26, "straining_the_adsorbate": 3.69, "joining_the_two_in_those_shapes": -6.11}, "rVV10's_term_within_the_whole_eV": -0.36, "bader_charges_e": {"net_on_the_adsorbate's_atoms": -0.43, "at_its_closest_bonds_before_and_after": {"adsorbate C (which had bonds to 1 C and 2 F)": [1.26, 1.55], "surface O (which had bonds to 5 Mg)": [-1.74, -1.45], "adsorbate F (which had bonds to 1 C)": [-0.65, -0.68], "adsorbate C (which had bonds to 2 C and 1 F)": [0.72, 0.17]}}, "dipole_of_the_free_adsorbate_debye": 1.0, "shift_of_the_vacuum_level_on_adsorption_eV": 0.94, "other_relaxed_structures": [{"binding": "1 of its C is bonded to 1 O of the surface; 3 of its F are each bonded to 1 Mg of the surface; 1 of its C is bonded to 1 Mg of the surface.", "closest_bonds": ["adsorbate C (which had bonds to 1 C and 2 F) to surface O (which had bonds to 5 Mg), 1.35 Å", "adsorbate F (which had bonds to 1 C) to surface Mg (which had bonds to 5 O), 2.07 Å"], "energy_from_the_same_zero_eV": -1.09}, {"binding": "Its F is near enough to the surface's Mg for a long or partial bond.", "closest_bonds": ["adsorbate F (which had bonds to 1 C) to surface Mg (which had bonds to 5 O), 2.43 Å"], "energy_from_the_same_zero_eV": -0.57}], "structure": {"about": "In Å, from the slab's nearest atom, with z along the outward normal.", "cell_ang": [[11.866, 0.0, 0.0], [0.0, 11.866, 0.0], [0.0, 0.0, 25.0]], "adsorbate": ["F 0.83 0.99 1.80", "C 0.08 -0.14 1.34", "F 0.95 -1.20 1.67", "C -1.23 -0.39 1.96", "F -1.85 0.98 1.77", "C -1.29 -0.73 3.35", "F -0.64 0.03 4.29", "C -1.95 -1.78 3.82", "F -1.98 -2.13 5.08", "F -2.65 -2.63 3.09"], "nearest_atoms_of_the_slab": ["O 0.00 0.00 0.00", "Mg -1.74 1.55 -0.22", "Mg 1.47 -1.63 -0.32", "Mg 1.45 1.56 -0.26", "Mg -1.75 -1.58 -0.12", "O -3.13 -0.03 -0.37", "O -0.14 -2.99 -0.30", "O 2.86 -0.03 -0.32", "O -0.14 2.94 -0.30", "O -3.13 2.97 -0.31", "O 2.87 -3.03 -0.32", "O -3.13 -3.02 -0.29", "Mg -4.60 1.45 -0.34", "O 2.86 2.97 -0.30", "Mg -0.14 -0.03 -2.49", "Mg 1.35 -4.50 -0.34"]}}, "orbital_levels_from_the_vacuum_eV": {"about": "A thin slab's edges differ from a thick crystal's, and may be those of either face. An empty level within 1.2 eV of the vacuum is left out.", "r²SCAN+rVV10": {"clean_slab_over_the_whole_zone": {"highest_filled": -5.45, "lowest_empty": -1.36}, "free_adsorbate": {"highest_filled": -6.39, "lowest_empty": -1.8}, "with_the_adsorbate_on_the_mesh": {"highest_filled": -5.93, "lowest_empty": -2.18, "shares_of_those_on_the_adsorbate": [0.8, 0.02]}}, "HSE06": {"clean_slab_over_the_whole_zone": {"highest_filled": -6.1, "lowest_empty": -1.22}, "free_adsorbate": {"highest_filled": -7.12, "lowest_empty": -1.49}, "with_the_adsorbate_on_the_mesh": {"highest_filled": -6.61, "lowest_empty": -2.11, "shares_of_those_on_the_adsorbate": [0.8, 0.02]}}}, "runs_below": "They are those on the slab with its adsorbate, and any that ran out of memory. The references' had like inputs, and are left out with their warnings. The first steps were stopped after six on purpose, which the DFT code can call a failure.", "run_times": ["relaxations with a learned potential, and not DFT (106 atoms): 38 s on one shared H100.", "search for poses with the learned potential PET-MAD-S 1.6.0 and D3 (106 atoms): 1,144 s on 16 vCPUs (AMD EPYC).", "r²SCAN+rVV10 first steps from several poses in the DFT code, 4 runs (106 atoms): 177 to 357 s each on 8 vCPUs (AMD EPYC, Intel Xeon).", "r²SCAN+rVV10 relaxation, 6 runs (106 atoms): 92 to 685 s each on 8 vCPUs (AMD EPYC, Intel Xeon).", "r²SCAN+rVV10 single point, 4 runs (106 atoms): 149 to 497 s each on 8 vCPUs (AMD EPYC, Intel Xeon).", "rev-vdW-DF2 and RPBE single points, 2 runs (106 atoms): 52 to 58 s each on 8 vCPUs (Intel Xeon).", "HSE06 single point, 2 runs (106 atoms): 374 to 377 s each on 8 vCPUs (AMD EPYC).", "ωB97M-V single point, 2 runs (106 atoms): 902 to 1,794 s each on 8 vCPUs (AMD EPYC, Intel Xeon)."]}